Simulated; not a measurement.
{"formula": "Sb2O3", "space_group": "Pccn", "property": "point defect", "of": {"defect": "O vacancy", "site": ["O", "4c", 0.25, 0.25, 0.5247]}, "method": {"name": "DD-RSH-CAM supercell at one k-point, with the atoms held where r²SCAN left them after a search in PBEsol, and corrected for its size", "program": "VASP 6.6.1, with our DFT code for the band gap and the permittivities, and pydefect 0.10.1 for the correction", "known_error": "Seven anion vacancies' levels were 0.2 eV from measured ones on average."}, "notes": ["Charges from +2 to −2 were calculated, in a supercell of 80 atoms whose images lie 10.9 Å apart. There, at one mean-value k-point, away from Γ, VASP relaxed 14 defect structures with PBEsol, and then, with r²SCAN, the best at each charge that the defect held. A relaxation stops, often at its first step in the second functional, once it is predicted to gain under 4 meV more in the first or 8 meV in the second, and that gain is counted. One that runs out of steps may have up to 50 meV left. The size correction (after Kumagai and Oba) uses a static permittivity taken as 13 to over 200 by axis. In our DFT code's perturbation theory with r²SCAN a polar vibration is too near zero in frequency to fix the permittivity, and that vibration is taken as real and very soft. Of two sites it is on the one that is lowest at a charge of +2, by 0.03 eV in PBEsol. Its other charges were started only there, and on another site its levels may differ.", "In our tests on nine oxides of Zn, Cd or main-group metals, DD-RSH-CAM's gap was always wider than the measured one, by 0.7 eV on average. So this gap may be too wide, and levels may lie nearer one edge or both than is given.", "The remaining notes are on the crystal's structure and ground state.", "The gap in r²SCAN is typically 20 to 30% too narrow, by our tests."], "caution": "Some of these results are doubtful; see the notes after them.", "structure": {"cell": {"a": 5.029, "b": 12.519, "c": 5.438}, "sites": [["Sb", "8e", 0.0465, 0.1274, 0.1786], ["O", "4c", 0.25, 0.25, 0.5247], ["O", "8e", 0.152, 0.0592, 0.8567]], "relaxed_in": "r²SCAN", "starting_structure": "a measured one from the Crystallography Open Database"}, "values": {"host_band_gap_eV": 3.85, "stable_charges": null, "transition_levels": [{"charges": "+2/0", "above_valence_band_eV": 2.5, "below_conduction_band_eV": 1.35}, {"charges": "0/-2", "above_valence_band_eV": null, "below_conduction_band_eV": null}]}, "ground_state": {"method": "r²SCAN", "program": "our DFT code", "energy_above_hull_meV_per_atom": 0, "magnetic_order": "none"}, "notes_on_the_results": {"notes": ["VASP then ran DD-RSH-CAM on five of the defect's structures and on the perfect cell, with the atoms held. Those are the states that were stable in r²SCAN or might become so, and the hybrid hasn't tested any other charge. The valence-band top is the perfect cell's highest level, moved by r²SCAN's step from its k-point to the true top, and the gap of 3.9 eV is DD-RSH-CAM's by our DFT code. These values leave out spin–orbit coupling, which hardly changes the ground state's gap. DD-RSH-CAM's share of exact exchange falls from 100% at short range to 21% at long range, which is the inverse of the crystal's electronic permittivity, and is half way between at 0.4 Å.", "The study in r²SCAN has these doubts. At a charge of −2, but for the move of the conduction-band bottom to HSE06's, electrons are bound hardly more deeply than in the perfect crystal, if at all, and may lie on the host. So that charge isn't counted. Whether a charge more negative than 0 is stable isn't known, since that turns on an energy that this method can't give. The hybrid ran only on its structures, so a level beside a charge of −2 isn't settled here either.", "As the Fermi level rises through the gap, the defect's charge seems to go from +2 to 0, then −2. (+2/0) lies 2.50 eV above the valence-band top and 1.35 eV below the conduction-band bottom. It takes more than one electron at once (negative U), and there the charge +1 lies 0.64 eV higher. (0/−2) isn't settled: at a charge of −1, its hole might trap itself in so polar a crystal, and no distortion that would trap it was calculated. Whatever that state's energy, the charges 0 and −2 cross 3.55 eV above the valence-band top and 0.30 eV below the conduction-band bottom. The charge of 0 may not be stable at all, since the state at a charge of −1 may lie lower.", "Counting from the valence-band top, the study from r²SCAN's energies, in HSE06's gap of 3.2 eV, has (+2/0) at 2.04 eV; (0/−2) unsettled at 2.84 eV. That puts (+2/0) 1.15 eV below HSE06's conduction-band bottom. Not all of that study's levels are settled.", "At a charge of +2, its 2 nearest Sb (at first 2.03 Å away) move about 0.45 Å outwards. At a charge of 0, its 2 nearest Sb (at first 2.03 Å away) move about 0.3 Å inwards. At a charge of −2, its 2 nearest Sb (at first 2.03 Å away) move about 0.4 Å inwards.", "At a charge of +2, DD-RSH-CAM leaves a force of 1.3 eV/Å, net of any in the perfect cell, on an atom, so that state might gain up to some tenths of an eV by relaxing.", "Another form of this crystal is 2 meV per atom lower, so this one may be unstable to a distortion that this supercell can't hold.", "The remaining notes are on the crystal's structure and ground state.", "The crystal's relaxation moved far from the starting structure."]}, "run_times": {"this_property": ["Our DFT code, r²SCAN DFPT permittivity and Born charges with their ground state (20 atoms, 48 k-points, further k-points of its own for the field's response): 30 s on 16 vCPUs (AMD EPYC).", "Our DFT code, RPA@r²SCAN dielectric matrix at one q-point with its ground state (20 atoms, 4 k-points, 1,428 empty bands, 150 eV screening cutoff): 57 s on 16 vCPUs (AMD EPYC).", "Our DFT code, DD-RSH-CAM single point (20 atoms, 36 k-points): 2.2 min on 16 vCPUs (AMD EPYC).", "Our DFT code, r²SCAN single point, 2 runs (20 atoms): 8 s (36 k-points) and 15 s (120 k-points) on 4 vCPUs (AMD EPYC).", "Our DFT code, HSE06 single point (20 atoms, 36 k-points): 53 s on 16 vCPUs (AMD EPYC).", "Our DFT code, r²SCAN single point with band energies (20 atoms, 64 k-points, bands at 4 k-points): 12 s on 4 vCPUs (AMD EPYC).", "Our DFT code, r²SCAN DFPT Γ-point phonons, permittivity and Born charges with their ground state (20 atoms, 48 k-points, further k-points of its own for the field's response): 69 s on 16 vCPUs (AMD EPYC).", "Our DFT code, r²SCAN DFPT Γ-point phonons with their ground state (20 atoms, 160 k-points): 1.7 min on 16 vCPUs (AMD EPYC).", "pydefect, finite-size charge corrections, 24 runs: 3 to 7 s each on 4 vCPUs, summing to 1.7 min.", "Its runs, timed or not, include those on the perfect crystal, and the semilocal search for the defect's structures."]}}